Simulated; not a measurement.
{"formula": "SrNiF6", "space_group": "R-3m", "property": "point defect", "of": {"defect": "Li on Sr's site"}, "method": {"name": "r²SCAN supercell at one k-point, searched from several starting structures in PBEsol, corrected for its size, and set against HSE06's band edges", "program": "VASP 6.6.1, with our DFT code for the band edges and the permittivity, and pydefect 0.10.1 for the correction", "known_error": "Twenty-four acceptors' levels were 0.26 eV from measured ones on average, and mostly too deep; formation energies were 0.5 eV off for Schottky and Frenkel pairs, nearly all in halides, and a like calculation of neutral oxygen vacancies was 0.8 eV off."}, "notes": ["Charges from +1 to −1 were calculated, in a supercell of 72 atoms whose images lie 9.7 Å apart. There, at one mean-value k-point, away from Γ, VASP relaxed nine defect structures with PBEsol, and then, with r²SCAN, the best at each charge that the defect held. A relaxation stops, often at its first step in the second functional, once it is predicted to gain under 4 meV more in the first or 8 meV in the second, and that gain is counted. One that runs out of steps may have up to 50 meV left. The size correction (after Kumagai and Oba) uses a static permittivity of 7.5 to 10.2 by axis.", "F₂ is taken as no richer than at 1000 K and 1 bar, and all else is at 0 K.", "The remaining notes are on the crystal's structure and ground state.", "The gap of a halide in r²SCAN is typically 25 to 35% too narrow, by our tests."], "caution": "Some of these results are doubtful; see the notes after them.", "structure": {"cell": {"a": 7.106, "c": 6.625}, "sites": [["Sr", "3a", 0, 0, 0], ["Ni", "3b", 0, 0, 0.5], ["F", "18h", 0.115, 0.885, 0.6614]], "relaxed_in": "r²SCAN", "starting_structure": "a measured one from the Crystallography Open Database"}, "values": {"host_band_gap_eV": 3.94, "stable_charges": [0, -1], "transition_levels": [{"charges": "0/-1", "above_valence_band_eV": 0.26, "below_conduction_band_eV": 3.68, "kind": "probably a shallow acceptor"}], "formation_energy_with_fermi_level_at_valence_band_top_eV": {"0": 4.0, "-1": 4.26}, "formation_energy_with_fermi_level_in_mid_gap_eV": 2.29, "growth_for_these_energies": {"favours_the_defect": "most", "chemical_potentials_from_elements_at_0_K_eV": {"Li": -5.38, "Sr": -10.78}, "in_equilibrium_with": ["F₂ gas at 1000 K and 1 bar", "solid LiNiF₄ (structure by analogy)"]}, "unpaired_electrons": {"0": 1, "-1": 0}}, "ground_state": {"method": "r²SCAN", "program": "our DFT code", "energy_above_hull_meV_per_atom": 0, "magnetic_order": "none"}, "notes_on_the_results": {"notes": ["Aligned by the mean electrostatic potential, HSE06's valence-band top lies 1.26 eV below r²SCAN's, and its conduction-band bottom 0.69 eV above r²SCAN's, whose gap is 1.98 eV with the supercell's settings. Unless it is said below, a deep level stays put while those edges move, so its depth changes by that edge's shift.", "At a charge of 0 the hole has a wide orbital made of the band's own states, so that hole's energy is counted from the valence-band top, and moves with it from r²SCAN to HSE06.", "At a charge of −1, it has 6 F at 1.90 to 2.81 Å, where Sr had 12 F at 2.65 to 2.69 Å (of which 6 F are now 2.89 to 3.64 Å away), and lies 1.0 Å off the site. At a charge of 0, with one unpaired electron, it has 6 F at 1.90 to 2.82 Å, where Sr had 12 F at 2.65 to 2.69 Å (of which 6 F are now 2.91 to 3.64 Å away), and lies 1.0 Å off the site.", "The following capture's numbers are only for information, and aren't settled, since a carrier has a wide orbital, which so small a cell confines. At a charge of 0 the defect can capture an electron from the conduction-band bottom, which frees 3.68 eV. The atoms then move, by 0.8 amu^½ Å in mass-weighted distance, and give 0.35 eV to phonons, so the emission peaks at 3.33 eV. Of that relaxation, 0.32 eV is the correction for the cell's size, mostly for the ions' polarisation beyond it. The motion and its forces are only those within the cell. They relax too little within the cell for the phonons' energy to be told from noise, but by a classical estimate the band is 0.31 eV wide at half its height at 300 K. As it came, that energy is 48 meV, for a Huang–Rhys factor of 7.1, which is only for information. The two states' parabolas cross 8.0 eV up, which is the classical barrier to capture without light. Any error in HSE06's gap passes into these energies.", "This method has missed carriers that trap themselves on low-spin Co in its oxides, so it may miss one on Ni here, and a level near a band edge may in truth be deeper. Not every starting structure settled in the search for a distortion that traps a hole at a charge of −1, so a lower state at a charge of 0 may have been missed.", "These further numbers aren't settled. At a charge of 0 the search for a trapped hole found one that is bound by 1.53 eV, but without the hole that structure relaxes in PBEsol to 0.12 eV below the counted one at −1. The distortion that traps the hole costs 0.62 eV, so that its light would peak at 1.79 eV.", "The level (0/−1) is probably shallow, since nearly all of its depth is the correction for the cell's size. Only the nearest neighbours are listed, so longer bonds may be left out. The host's Ni may turn high-spin beside a defect, which wasn't sought, so lower states may have been missed. In such a compound of Ni, HSE06's gap may be too wide as well as too narrow, and the levels' depths err with it. The edges' error also passes into the formation energies of charged states, and of those with a shallow or localised carrier.", "The remaining notes are on the crystal's structure and ground state.", "An estimate puts this formula's other structure higher. It rests on a stored DFT result in our DFT code's r²SCAN."]}, "run_times": {"this_property": ["Our DFT code, r²SCAN single point (8 atoms, 100 k-points): 7 s on 4 vCPUs (AMD EPYC).", "Our DFT code, HSE06 single point with band energies (8 atoms, 5×5×5 k-mesh, bands at 3 k-points): 30 s on 16 vCPUs (AMD EPYC).", "Our DFT code, r²SCAN single point with band energies (8 atoms, 176 k-points, bands at 4 k-points): 6 s on 4 vCPUs (AMD EPYC).", "Our DFT code, r²SCAN DFPT Γ-point phonons, permittivity and Born charges with their ground state (8 atoms, 160 k-points, further k-points of its own for the field's response): 22 s on 16 vCPUs (AMD EPYC).", "pydefect, finite-size charge corrections, 21 runs: 2 to 5 s each on 4 vCPUs (AMD EPYC), summing to 67 s.", "Its runs, timed or not, include those on the perfect crystal, and any on an element, but not those behind its hull of competing phases."]}}